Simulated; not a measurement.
{"material": "amorphous SiO₂/largely crystalline HfO₂ with an oxide layer of 75% Sn and 25% Ag", "family": "dipole layers between amorphous silica and largely crystalline hafnia", "design": {"dopant": "Sn", "codopant": "Ag", "share": 25}, "added_cations_1e14_per_cm2": {"Ag": 1.81, "Sn": 5.44}, "method": "Learned potentials made this structure. NEP89 quenched the two films, and PET-MAD relaxed them, and then, with every mass set to 25 u, melted the middle of the stack at 5000 K, held it at 3200 K for 4.5 ps, cooled it to 1400 K in 9 ps and then to 100 K, and relaxed it. r²SCAN at 500 eV (PAW, Γ point, dipole correction) then relaxed it for up to 12 steps, towards 0.12 eV/Å. Atoms tagged 0 stayed where the potentials put them, and those tagged 2 moved as one body. The undoped stacks' and crystalline oxides' values were calculated beforehand in the DFT code, with the same PAW files. A threshold shift is the vacuum step of a blank, which is the same stack with a layer of HfO₂, less this stack's.", "check_against_measurements": "This method missed its check: for six elements, differences between mean shifts were 0.32 V off, where 0.25 was allowed and predicting no change gives 0.44. That supports a large change's direction, and not its size. The other quantities are unchecked. No measured shift was compared for Ag. No measured shift was compared for Sn.", "limits": "There is no silicon channel, gate metal or fixed charge, and the layer was put at the interface by hand. The potentials have no explicit long-range electrostatics. PET-MAD's energies favour large dipoles more than r²SCAN's do, so it probably exaggerates differences between layers. The slab's free faces can set its gap. The melt's height is fixed by an assumed volume for each oxide, which the added thickness mostly repeats.", "note": "This is one small glass. Its step scatters from glass to glass by 0.6 to 1.2 V, depending on the layer, so only the mean of many is a prediction. A state's shares are as the DFT code divides it among the atoms, and another division would give other shares.", "zero_of_the_shifts": "The blank only adds HfO₂ to HfO₂, which should shift nothing, yet its vacuum step lies 0.26 ± 0.05 V from that of the stack with no layer, for an unknown cause. So the zero of these shifts is unsure by about that much, and those from the blank were mostly more negative than the measured ones. This layer's mean shift is negative from the blank and positive from the stack with no layer, so the calculation doesn't show which way it moves a threshold.", "threshold_shift_of_all_cells_V": {"mean": -0.268, "standard_error": 0.071, "cells": 116, "mean_from_the_stack_with_no_layer": 0.018}, "r2SCAN": {"vacuum_step_hafnia_less_silica_eV": -1.924, "slab_gap_eV": 2.424, "highest_filled_state_shares": {"O": 0.42, "Si": 0.02, "Hf": 0.0, "Sn": 0.0, "Ag": 0.55}, "lowest_empty_state_shares": {"O": 0.57, "Si": 0.04, "Hf": 0.03, "Sn": 0.34, "Ag": 0.02}, "threshold_shift_V": 0.147, "largest_force_left_eV_per_angstrom": 0.07, "dopants": {"Ag": {"effective_coordination_number": 3.06, "oxygen_bond_angstrom": 2.23, "share_of_its_oxygens_on_Si": 1.0, "share_of_its_oxygens_on_Hf": 0.14}, "Sn": {"effective_coordination_number": 5.04, "oxygen_bond_angstrom": 2.031, "share_of_its_oxygens_on_Si": 0.52, "share_of_its_oxygens_on_Hf": 0.48}}, "Si_O_Si_bridges": 37, "oxygens_on_one_Si": 22, "O_O_bonds": 0}, "structure_from_the_learned_potentials": {"cell_angstrom": [10.5, 10.5, 30.0], "elements": "O O Si O Si Si Si O O O O Si O O O O O O O Si O Si O Si O Si Si O O Si O Si O O O O O Si O O Si O Si Si O O Si O O O O Si Si O O O Si O Si O O O O O O O O Si O Si Si O O O O O Hf O O Hf Hf Hf O O Hf O O O O O Hf O O Hf Hf Hf Hf O O O O O Hf O Hf O O O Hf O O O O O O O Hf Hf Hf Hf Hf O Hf Hf O O O O O O Hf O O Hf O O O Hf O O Hf O O O O O Sn O Sn O Sn Ag O O Ag O O Sn O Sn O O O O Sn", "tags": "101011100100100101101010100100100100001110111010000001001110011101100010112121111111211222211212121111211221211222221111112121111111211112211111111111111111111111111", "positions_angstrom": [[3.505, 1.18, 10.216], [4.858, 1.587, 7.893], [4.768, 6.607, 9.778], [4.294, 5.002, 6.971], [9.971, 7.244, 14.138], [2.746, 0.163, 11.248], [2.123, 8.612, 16.994], [9.667, 4.363, 6.376], [8.791, 8.791, 8.519], [1.222, 0.842, 11.623], [9.619, 6.216, 8.039], [8.195, 3.984, 6.997], [3.798, 5.545, 10.508], [8.882, 0.385, 5.424], [7.023, 5.058, 6.64], [10.388, 2.834, 9.991], [2.601, 3.229, 6.16], [8.66, 0.814, 13.102], [8.128, 2.754, 11.135], [2.325, 1.642, 6.261], [3.406, 0.364, 15.826], [7.65, 1.052, 6.27], [9.247, 8.632, 13.825], [9.894, 7.629, 8.776], [6.125, 6.321, 13.284], [5.708, 5.776, 7.228], [1.197, 8.036, 6.5], [9.861, 3.992, 15.549], [0.794, 8.129, 8.097], [0.125, 5.529, 6.945], [5.444, 7.456, 10.993], [8.999, 10.402, 8.525], [2.305, 1.253, 7.864], [9.682, 6.296, 12.827], [0.942, 1.291, 5.518], [7.701, 0.554, 7.822], [5.988, 5.991, 8.816], [3.509, 1.893, 8.77], [4.272, 8.206, 13.449], [6.61, 8.95, 12.654], [2.734, 5.062, 11.637], [0.524, 9.231, 5.647], [5.574, 7.683, 12.592], [6.016, 5.22, 14.465], [10.48, 2.768, 12.927], [8.339, 3.732, 8.593], [8.824, 5.212, 16.062], [3.242, 3.494, 8.78], [4.696, 9.592, 7.336], [5.389, 7.23, 6.567], [7.774, 2.646, 6.218], [4.857, 0.524, 6.635], [4.173, 8.086, 7.244], [9.136, 5.14, 10.612], [3.883, 7.493, 8.738], [3.593, 0.827, 5.652], [8.972, 3.637, 10.056], [2.733, 3.463, 11.75], [10.203, 6.079, 11.315], [1.544, 5.079, 7.605], [6.196, 0.616, 5.737], [5.776, 0.961, 14.174], [3.31, 0.521, 12.827], [10.052, 7.467, 10.4], [0.556, 6.672, 5.879], [9.153, 0.114, 10.114], [1.246, 5.629, 11.241], [10.387, 0.167, 6.004], [2.803, 8.039, 6.384], [2.924, 4.26, 7.375], [5.92, 2.404, 14.946], [10.269, 0.291, 7.615], [7.538, 6.39, 19.996], [8.483, 1.141, 21.851], [6.149, 4.59, 22.752], [5.118, 9.838, 21.282], [1.875, 6.336, 23.729], [4.956, 2.642, 16.261], [3.238, 1.111, 19.791], [1.896, 6.523, 19.606], [4.205, 4.474, 17.147], [10.09, 0.153, 16.884], [5.906, 4.697, 18.144], [8.539, 7.962, 21.787], [9.56, 1.087, 23.506], [5.703, 3.706, 13.954], [0.595, 0.892, 20.294], [6.148, 1.089, 22.759], [8.346, 2.837, 23.853], [3.204, 8.088, 23.69], [7.037, 6.342, 22.134], [8.384, 10.407, 15.843], [2.917, 3.013, 17.875], [1.875, 9.833, 23.732], [4.136, 8.1, 21.89], [7.038, 2.838, 22.134], [1.744, 2.628, 19.712], [8.344, 6.332, 23.849], [5.64, 0.466, 17.948], [9.482, 6.587, 15.533], [10.299, 6.134, 19.748], [8.976, 8.852, 17.915], [9.562, 4.588, 23.494], [0.464, 8.581, 20.058], [3.854, 1.035, 17.6], [3.2, 1.085, 23.68], [0.123, 2.829, 22.79], [5.112, 6.316, 21.03], [7.038, 9.839, 22.137], [8.565, 4.708, 21.744], [2.696, 6.359, 21.883], [8.343, 9.833, 23.859], [0.122, 6.335, 22.793], [0.122, 9.833, 22.802], [6.147, 8.089, 22.76], [0.835, 4.582, 24.566], [3.918, 4.533, 21.768], [4.193, 1.11, 21.856], [7.09, 9.719, 17.428], [8.876, 4.688, 19.604], [1.204, 3.082, 16.307], [0.968, 1.6, 17.741], [9.56, 8.088, 23.502], [9.079, 8.059, 19.724], [3.202, 4.589, 23.678], [3.121, 8.098, 20.116], [2.437, 4.535, 20.128], [2.701, 9.89, 21.89], [7.743, 2.913, 20.164], [6.215, 8.124, 18.207], [2.823, 6.417, 14.882], [5.058, 2.871, 21.266], [0.834, 1.088, 24.576], [9.091, 1.379, 19.915], [7.388, 5.183, 15.309], [3.736, 6.025, 18.455], [4.766, 5.616, 15.466], [1.874, 2.834, 23.727], [0.833, 8.082, 24.574], [7.977, 9.842, 20.236], [1.964, 9.848, 19.991], [2.255, 4.987, 16.176], [10.288, 3.219, 19.557], [2.595, 2.728, 21.815], [8.596, 0.885, 18.114], [6.185, 9.227, 15.469], [1.988, 2.19, 13.008], [0.863, 9.308, 16.295], [9.732, 1.52, 11.374], [8.738, 5.059, 17.643], [5.665, 6.457, 18.993], [8.088, 8.685, 11.028], [2.352, 2.729, 14.817], [7.483, 2.484, 15.387], [1.763, 8.21, 12.398], [3.235, 8.141, 15.896], [3.135, 5.673, 13.084], [9.124, 2.374, 14.362], [2.723, 9.166, 10.825], [7.669, 9.824, 14.116], [1.582, 7.346, 17.831], [1.097, 7.276, 14.234], [0.036, 1.513, 15.433], [2.718, 9.75, 18.064], [4.435, 9.914, 14.513]]}, "structure_after_r2SCAN": {"cell_angstrom": [10.5, 10.5, 30.0], "elements": "O O Si O Si Si Si O O O O Si O O O O O O O Si O Si O Si O Si Si O O Si O Si O O O O O Si O O Si O Si Si O O Si O O O O Si Si O O O Si O Si O O O O O O O O Si O Si Si O O O O O Hf O O Hf Hf Hf O O Hf O O O O O Hf O O Hf Hf Hf Hf O O O O O Hf O Hf O O O Hf O O O O O O O Hf Hf Hf Hf Hf O Hf Hf O O O O O O Hf O O Hf O O O Hf O O Hf O O O O O Sn O Sn O Sn Ag O O Ag O O Sn O Sn O O O O Sn", "tags": "101011100100100101101010100100100100001110111010000001001110011101100010112121111111211222211212121111211221211222221111112121111111211112211111111111111111111111111", "positions_angstrom": [[3.566, 1.257, 10.241], [4.858, 1.587, 7.893], [4.829, 6.678, 9.775], [4.294, 5.002, 6.971], [10.111, 7.456, 14.071], [2.845, 0.25, 11.285], [2.352, 9.073, 16.878], [9.667, 4.363, 6.376], [8.791, 8.791, 8.519], [1.321, 0.912, 11.676], [9.619, 6.216, 8.039], [8.195, 3.984, 6.997], [3.916, 5.609, 10.541], [8.882, 0.385, 5.424], [7.023, 5.058, 6.64], [10.457, 2.874, 9.887], [2.601, 3.229, 6.16], [8.874, 0.99, 13.082], [8.251, 2.799, 11.139], [2.325, 1.642, 6.261], [3.663, 0.756, 15.761], [7.65, 1.052, 6.27], [9.332, 8.789, 13.648], [9.894, 7.629, 8.776], [6.334, 6.579, 13.168], [5.708, 5.776, 7.228], [1.197, 8.036, 6.5], [10.032, 4.324, 15.412], [0.794, 8.129, 8.097], [0.125, 5.529, 6.945], [5.508, 7.626, 10.922], [8.999, 10.402, 8.525], [2.305, 1.253, 7.864], [9.86, 6.39, 12.846], [0.942, 1.291, 5.518], [7.701, 0.554, 7.822], [5.988, 5.991, 8.816], [3.509, 1.893, 8.77], [4.419, 8.378, 13.43], [6.687, 9.221, 12.592], [2.842, 5.145, 11.648], [0.524, 9.231, 5.647], [5.7, 7.919, 12.502], [6.201, 5.502, 14.36], [10.64, 2.973, 12.794], [8.339, 3.732, 8.593], [8.99, 5.502, 15.972], [3.242, 3.494, 8.78], [4.696, 9.592, 7.336], [5.389, 7.23, 6.567], [7.774, 2.646, 6.218], [4.857, 0.524, 6.635], [4.173, 8.086, 7.244], [9.239, 5.155, 10.643], [3.883, 7.493, 8.738], [3.593, 0.827, 5.652], [9.044, 3.675, 10.024], [2.889, 3.554, 11.785], [10.31, 6.111, 11.315], [1.544, 5.079, 7.605], [6.196, 0.616, 5.737], [5.907, 1.25, 14.118], [3.417, 0.628, 12.855], [10.116, 7.485, 10.394], [0.556, 6.672, 5.879], [9.223, 0.156, 10.101], [1.35, 5.67, 11.217], [10.387, 0.167, 6.004], [2.803, 8.039, 6.384], [2.924, 4.26, 7.375], [6.092, 2.698, 14.85], [10.269, 0.291, 7.615], [7.815, 6.819, 19.904], [8.779, 1.613, 21.751], [6.441, 5.062, 22.652], [5.415, 10.316, 21.186], [2.166, 6.809, 23.629], [5.183, 3.025, 16.197], [3.507, 1.556, 19.703], [2.178, 7.006, 19.51], [4.423, 4.876, 17.075], [10.339, 0.556, 16.791], [6.108, 5.092, 18.097], [8.831, 8.423, 21.686], [9.851, 1.56, 23.407], [5.877, 3.994, 13.853], [0.845, 1.298, 20.161], [6.439, 1.562, 22.66], [8.637, 3.31, 23.754], [3.496, 8.56, 23.591], [7.329, 6.815, 22.034], [8.643, 10.662, 15.746], [3.136, 3.423, 17.796], [2.166, 10.306, 23.633], [4.43, 8.58, 21.787], [7.329, 3.311, 22.035], [2.005, 3.083, 19.619], [8.635, 6.804, 23.75], [5.893, 0.84, 17.844], [9.609, 6.918, 15.508], [10.553, 6.564, 19.592], [9.342, 9.322, 17.892], [9.853, 5.06, 23.394], [0.817, 8.924, 20.062], [4.13, 1.471, 17.495], [3.492, 1.558, 23.58], [0.414, 3.302, 22.691], [5.397, 6.779, 20.934], [7.329, 10.312, 22.038], [8.852, 5.161, 21.65], [2.981, 6.833, 21.783], [8.634, 10.306, 23.76], [0.414, 6.808, 22.694], [0.413, 10.306, 22.702], [6.438, 8.562, 22.661], [1.126, 5.055, 24.467], [4.194, 5.001, 21.667], [4.481, 1.581, 21.759], [7.383, 10.138, 17.381], [9.137, 5.103, 19.516], [1.39, 3.506, 16.196], [1.13, 2.065, 17.631], [9.851, 8.56, 23.403], [9.418, 8.458, 19.657], [3.494, 5.062, 23.579], [3.451, 8.57, 19.995], [2.695, 4.998, 20.026], [3.0, 10.352, 21.8], [8.0, 3.352, 20.064], [6.561, 8.526, 18.152], [3.041, 6.791, 14.765], [5.342, 3.344, 21.179], [1.126, 1.56, 24.476], [9.341, 1.804, 19.795], [7.56, 5.457, 15.218], [3.995, 6.488, 18.34], [4.972, 5.956, 15.361], [2.165, 3.307, 23.627], [1.125, 8.555, 24.474], [8.269, 10.306, 20.151], [2.244, 10.29, 19.913], [2.471, 5.379, 16.104], [10.556, 3.657, 19.508], [2.881, 3.199, 21.717], [8.809, 1.313, 17.993], [6.391, 9.526, 15.423], [2.1, 2.307, 13.032], [1.117, 9.747, 16.124], [9.872, 1.581, 11.31], [8.925, 5.339, 17.552], [5.924, 6.878, 18.901], [8.284, 8.742, 11.122], [2.551, 3.068, 14.744], [7.669, 2.756, 15.271], [1.848, 8.306, 12.309], [3.468, 8.578, 15.779], [3.212, 5.848, 13.061], [9.291, 2.654, 14.231], [2.852, 9.268, 10.805], [7.831, 10.053, 14.049], [1.836, 7.812, 17.732], [1.231, 7.544, 14.216], [0.248, 1.876, 15.296], [2.912, 10.209, 17.963], [4.606, 10.14, 14.504]]}, "run_times": ["melt and quench of 2 cells with the learned potential PET-MAD, 64 runs (165 atoms): 2,189 to 5,012 s each on 4 vCPUs (AMD EPYC, Intel Xeon).", "r²SCAN relaxation, 127 runs (165 atoms): 136 to 1,533 s each on 16 vCPUs (AMD EPYC, Intel Xeon).", "HSE06 single point, 4 runs (165 atoms): 758 to 1,166 s each on 16 vCPUs (Intel Xeon)."]}